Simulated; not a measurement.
{"formula": "Mo2AlB2", "space_group": "Cmmm", "property": "plasma frequency and Fermi velocity", "method": {"name": "r²SCAN", "program": "The DFT code and BoltzTraP2 26.3.1", "known_error": "In our tests on 28 metals, its plasma frequencies missed the measured ones by 13% in the median and were mostly too high, most of all in the magnets Fe and FeSn, at 1.7 and 2.6 times the measured."}, "notes": ["BoltzTraP2 interpolated the bands from 616 irreducible k-points. The sums over the Fermi surface are at 300 K, without spin–orbit coupling. The plasma frequency is Drude's, unscreened. All electrons are taken to have one mean free path λ, which isn't calculated. Correlations that make electrons heavier are left out."], "structure": {"cell": {"a": 3.069, "b": 11.499, "c": 3.132}, "sites": [["Mo", "4i", 0, 0.1436, 0], ["Al", "2c", 0.5, 0, 0.5], ["B", "4j", 0, 0.2931, 0.5]], "relaxed_in": "r²SCAN", "starting_structure": "a calculated one from the Open Quantum Materials Database"}, "values": {"plasma_frequency_eV": 4.94, "rms_fermi_velocity_1e5_m_per_s": 5.24, "resistivity_times_mean_free_path_1e-16_ohm_m2": 11.0, "lowest_plasma_frequency_eV": 2.85, "highest_plasma_frequency_eV": 6.83, "resistivity_times_mean_free_path_along_best_axis_1e-16_ohm_m2": 5.94, "resistivity_times_mean_free_path_along_worst_axis_1e-16_ohm_m2": 29.8}, "ground_state": {"method": "r²SCAN", "program": "dft", "energy_above_hull_meV_per_atom": 21, "magnetic_order": "none"}, "notes_on_the_results": {"notes": ["The plasma frequency is 6.83 eV along c, 4.30 along a and 2.85 along b, with a root mean square of 4.94. On their own k-mesh, these sums have 0.38 states per eV and atom at the Fermi level.", "The resistivity times λ is 5.94 × 10⁻¹⁶ Ω m² along c, 14.2 along a and 29.8 along b, with a harmonic mean of 11.0.", "The remaining notes are on the crystal's structure and ground state.", "Another structure of this formula, one from Alexandria in space group P4/mbm, lies 21 meV per atom below the crystal."]}, "run_times": {"this_property": ["r²SCAN single point with band energies, 3 runs (5 atoms, 800 k-points): from 11 s (bands at 240 k-points) to 12 s (bands at 320 k-points) on 4 vCPUs (Intel Xeon), summing to 35 s.", "BoltzTraP2, band interpolation and Boltzmann transport, 2 runs (5 atoms, 4 bands): 4 s (240 irreducible k-points) and 6 s (616 irreducible k-points) on 4 vCPUs.", "Together these used 3.0 vCPU-minutes."]}}